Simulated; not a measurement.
{"formula": "Ba2V2O7", "space_group": "P-1", "property": "effective masses", "method": {"name": "r²SCAN without spin–orbit coupling or phonons, as the bare bands' conductivity masses, averaged over each edge's carriers at 300 K", "program": "The DFT code and BoltzTraP2 26.3.1"}, "notes": ["A carrier's mass is the harmonic mean over directions.", "The distance to the next band is the least at one k-point, among the states within 0.1 eV of the edge.", "A density-of-states mass gives the effective density of states at 300 K, and can lie under the conductivity mass where a band isn't parabolic.", "Values are capped at 50 mₑ. A heavier mass is only rough, and the interpolation's noise can make it far too light.", "Coordinates of k are in the reciprocal axes of the conventional cell.", "The remaining notes are on the crystal's structure and ground state.", "In our tests on thirteen oxides of pentavalent V, the gap in r²SCAN was from 13% narrower than the measured one to 30% wider, and more often wider."], "caution": "Some of these results are doubtful; see the notes after them.", "structure": {"cell": {"a": 7.337, "b": 7.343, "c": 13.572, "alpha": 80.78, "beta": 87.63, "gamma": 89.58}, "sites": [["Ba", "2i", 0.0863, 0.3308, 0.1576], ["Ba", "2i", 0.229, 0.741, 0.345], ["Ba", "2i", 0.3303, 0.2845, 0.8582], ["Ba", "2i", 0.3604, 0.8704, 0.6416], ["V", "2i", 0.1575, 0.8092, 0.0842], ["V", "2i", 0.172, 0.1962, 0.4134], ["V", "2i", 0.23, 0.4011, 0.6036], ["V", "2i", 0.433, 0.8026, 0.8942], ["O", "2i", 0.0049, 0.3233, 0.9541], ["O", "2i", 0.0078, 0.1196, 0.3478], ["O", "2i", 0.0563, 0.9517, 0.1535], ["O", "2i", 0.0911, 0.2853, 0.5249], ["O", "2i", 0.0935, 0.4419, 0.701], ["O", "2i", 0.2912, 0.6626, 0.1586], ["O", "2i", 0.2951, 0.3526, 0.3358], ["O", "2i", 0.2977, 0.9228, 0.9782], ["O", "2i", 0.2992, 0.6676, 0.8361], ["O", "2i", 0.3147, 0.0165, 0.4473], ["O", "2i", 0.3127, 0.598, 0.5393], ["O", "2i", 0.3975, 0.2603, 0.6536], ["O", "2i", 0.3973, 0.3173, 0.0477], ["O", "2i", 0.4803, 0.0331, 0.1957]], "relaxed_in": "r²SCAN", "starting_structure": "a calculated one from the Materials Project"}, "values": {"electron_mass_mₑ": 13, "electron_masses_by_direction_mₑ": {"at 34° from b": 5.9, "at 34° from a": 21, "at 8° from the normal to the ab plane": "over 50"}, "electron_density_of_states_mass_mₑ": 12, "effective_density_of_conduction_states_at_300_K_per_cm3": 1e+21, "conduction_bottom_at": "zone-boundary point k = (0.5, 0, 0.5)", "distance_to_the_next_conduction_band_eV": 0.0, "hole_mass_mₑ": 20, "hole_masses_by_direction_mₑ": {"at 3° from the normal to the ac plane": 11, "at 25° from a": 27, "at 26° from the normal to the ab plane": 47}, "hole_density_of_states_mass_mₑ": 13, "effective_density_of_valence_states_at_300_K_per_cm3": 1.1e+21, "valence_top_at": "zone-boundary point k = (0.5, 0.5, 0.5)", "distance_to_the_next_valence_band_eV": 0.0}, "ground_state": {"method": "r²SCAN", "program": "dft", "energy_above_hull_meV_per_atom": 0, "magnetic_order": "none"}, "notes_on_the_results": {"notes": ["Electrons, whose edge lies at the zone-boundary point k = (0.5, 0, 0.5): 5.86 mₑ at 34° from b, 20.9 at 34° from a and 51 at 8° from the normal to the ab plane, with a harmonic mean of 12.6. Their density-of-states mass, with all bands and valleys, is 11.7 mₑ. At the edge's own wavevector, the next band lies 0.12 eV higher. Among the states within 0.1 eV of the edge, that vertical distance falls to zero.", "The remaining notes are on the crystal's structure and ground state.", "Learned potentials relaxed some other structures of this formula and put them higher, and DFT didn't calculate them, so one may still be lower."], "on_the_method": {"known_error": "We have no test on bands as narrow as its electrons' and holes', whose masses depend strongly on the functional, and whose real carriers often hop as small polarons."}}, "run_times": {"this_property": ["r²SCAN single point with band energies, 6 runs (44 atoms, 18 k-points): from 23 s (bands at 1 k-point) to 19 min (bands at 298 k-points) on 16 vCPUs (AMD EPYC), summing to 29 min.", "BoltzTraP2, band interpolation and Boltzmann transport (44 atoms, 24 bands, 356 irreducible k-points): 7 s on 4 vCPUs (AMD EPYC).", "Together these used 7.8 vCPU-hours."]}}